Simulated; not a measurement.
{"formula": "Cu2C2N3H2Br2", "space_group": "C2/c", "property": "phonon spectrum", "method": {"name": "harmonic phonons by finite displacements in r²SCAN", "program": "The DFT code for the forces and phonopy 4.13 for the interpolation, with our own scripts for the force constants and sums", "known_error": "In our tests of r²SCAN on magnetic insulators, mostly with a U, the highest optical frequency at Γ, without any longitudinal shift, was typically 1% from the measured one and at worst 35% (17 crystals), and the entropy, which lacks the spins' part, up to 22% too low (4)."}, "notes": ["The force constants are from frozen waves at 8 distinct wavevectors, on a superlattice that is at least 14 Å across.", "Its magnetic state has less symmetry than its space group, as has any distortion that comes with it, which can split modes, and where it makes two kinds of one named point, the softer is listed.", "The LO–TO splitting is from Born charges and ε∞ found by perturbation theory with PBEsol+U, on the crystal as relaxed in PBEsol+U, with a U of 7 eV on Cu, so the longitudinal modes and the highest frequency are less sure than the rest.", "The sums over the modes are given whether or not the crystal survives to each temperature, and leave out anharmonicity, thermal expansion and the spins' part.", "An instability between the calculated wavevectors could be missed, as could a weak one to a uniform strain.", "The Debye temperature is that of a Debye spectrum with the same mean frequency, and can lie far from the usual one, which rests on the sound waves.", "The dispersion's lines are in the reciprocal axes of the conventional cell, and run from Γ up to the wave that doubles the primitive cell. A point with * is interpolated, which is least sure for the lowest branches, and can make a real mode imaginary. At ζ = 0 the longitudinal modes have their shift for that direction. The moments make some equivalent directions unlike. Each line is only one of those, and its indices don't say which.", "Wavevectors q are in the reciprocal axes of the conventional cell. After ≡ comes the shortest equivalent one.", "The remaining notes are on the crystal's structure and ground state.", "r²SCAN binds monovalent Cu in halides too weakly against divalent Cu and the metal, by 0.3 to 0.5 eV for each Cu atom in our tests against measurement. So it makes the real CuCl, CuBr and CuI unstable, and halides with less Cu too stable.", "r²SCAN can choose the wrong magnetic order, or give one to a crystal that really has none."], "caution": "Some of these results are doubtful; see the notes after them.", "structure": {"cell": {"a": 9.761, "b": 12.402, "c": 7.018, "beta": 131.25}, "sites": [["Cu", "4a", 0, 0, 0], ["Cu", "4e", 0, 0.4552, 0.25], ["C", "8f", 0.0062, 0.2321, 0.4062], ["N", "4e", 0, 0.2994, 0.25], ["N", "8f", 0.0038, 0.1299, 0.3506], ["H", "8f", 0.012, 0.2578, 0.5578], ["Br", "8f", 0.2391, 0.4246, 0.0484]], "relaxed_in": "r²SCAN", "starting_structure": "a measured one from the Crystallography Open Database"}, "values": {"has_imaginary_modes": null, "highest_frequency_cm-1": 3278, "optical_frequencies_at_gamma_cm-1": [23, 45, 46, 56, 62, 67, 69, 71, 81, 96, 113, 118, 119, 123, 131, 136, 137, 151, 153, 179, 180, 183, 188, 198, 207, 224, 238, 263, 294, 304, 334, 345, 396, 665, 672, 676, 681, 856, 860, 862, 869, 1005, 1008, 1048, 1053, 1099, 1105, 1186, 1186, 1224, 1225, 1315, 1315, 1324, 1324, 1451, 1456, 1533, 1536, 3272, 3272, 3278, 3278], "frequencies_at_zone_boundary_cm-1": {"q = (1/2, 1/2, 0)": [15, 33, 38, 48, 51, 56, 60, 67, 70, 72, 76, 87, 89, 100, 107, 122, 122, 126, 141, 143, 156, 163, 171, 178, 180, 188, 194, 204, 227, 235, 262, 295, 304, 334, 345, 396, 669, 670, 678, 680, 858, 858, 866, 866, 1006, 1007, 1050, 1054, 1100, 1105, 1186, 1187, 1224, 1225, 1315, 1316, 1323, 1325, 1452, 1456, 1534, 1534, 3272, 3272, 3278, 3278], "q = (1, 0, 0) ≡ (0, 1, 0)": [17, 29, 33, 49, 53, 53, 60, 64, 77, 80, 80, 82, 89, 92, 110, 116, 123, 135, 142, 150, 151, 166, 168, 170, 175, 182, 192, 201, 229, 242, 259, 295, 304, 334, 344, 396, 665, 674, 679, 679, 856, 860, 862, 868, 1006, 1007, 1048, 1054, 1103, 1105, 1187, 1188, 1223, 1225, 1315, 1316, 1323, 1327, 1452, 1455, 1533, 1536, 3272, 3272, 3278, 3278], "q = (1/2, 1/2, 1/2)": [24, 28, 39, 43, 58, 59, 62, 64, 75, 78, 79, 95, 96, 96, 107, 118, 121, 123, 135, 154, 156, 161, 163, 166, 178, 183, 198, 212, 245, 246, 260, 261, 326, 328, 373, 373, 664, 669, 678, 681, 859, 859, 863, 866, 1004, 1006, 1052, 1053, 1100, 1100, 1182, 1183, 1227, 1230, 1317, 1317, 1322, 1324, 1455, 1455, 1532, 1534, 3274, 3274, 3275, 3276], "q = (1, 0, 1/2)": [33, 33, 43, 43, 54, 54, 68, 68, 74, 74, 89, 89, 98, 99, 108, 109, 115, 116, 148, 148, 154, 154, 165, 165, 186, 186, 207, 207, 244, 244, 261, 261, 328, 328, 372, 372, 666, 667, 680, 680, 861, 861, 863, 863, 1005, 1005, 1053, 1053, 1100, 1100, 1182, 1182, 1228, 1228, 1317, 1317, 1323, 1323, 1455, 1455, 1533, 1533, 3274, 3274, 3276, 3276], "q = (0, 0, 1/2)": [33, 33, 52, 52, 59, 59, 68, 68, 70, 70, 77, 77, 96, 96, 115, 115, 131, 132, 138, 138, 157, 157, 166, 166, 178, 179, 203, 203, 246, 246, 261, 261, 328, 328, 373, 373, 667, 667, 680, 680, 861, 861, 863, 863, 1004, 1004, 1053, 1053, 1100, 1100, 1183, 1183, 1228, 1228, 1317, 1317, 1323, 1323, 1455, 1455, 1533, 1533, 3274, 3274, 3276, 3276]}, "dispersion_cm-1": {"(ζ, 0, 0)": {"ζ = 0": [0, 0, 0, 23, 45, 47, 56, 62, 67, 69, 79, 81, 96, 113, 118, 119, 123, 131, 137, 141, 153, 157, 179, 180, 186, 188, 198, 207, 224, 238, 263, 294, 304, 334, 345, 396, 668, 672, 676, 681, 856, 860, 864, 869, 1005, 1008, 1048, 1053, 1099, 1105, 1186, 1186, 1224, 1225, 1315, 1315, 1324, 1324, 1451, 1456, 1533, 1536, 3272, 3272, 3278, 3278], "ζ = 1/2*": [23, 28, 45, 46, 52, 53, 56, 65, 70, 76, 78, 87, 91, 94, 105, 119, 126, 128, 144, 147, 153, 161, 171, 177, 180, 186, 197, 202, 226, 238, 262, 295, 304, 333, 345, 396, 669, 671, 678, 680, 858, 858, 866, 866, 1007, 1007, 1049, 1054, 1100, 1105, 1186, 1187, 1224, 1225, 1315, 1316, 1323, 1325, 1452, 1456, 1534, 1534, 3272, 3272, 3278, 3278], "ζ = 1": [17, 29, 33, 49, 53, 53, 60, 64, 77, 80, 80, 82, 89, 92, 110, 116, 123, 135, 142, 150, 151, 166, 168, 170, 175, 182, 192, 201, 229, 242, 259, 295, 304, 334, 344, 396, 665, 674, 679, 679, 856, 860, 862, 868, 1006, 1007, 1048, 1054, 1103, 1105, 1187, 1188, 1223, 1225, 1315, 1316, 1323, 1327, 1452, 1455, 1533, 1536, 3272, 3272, 3278, 3278]}, "(0, ζ, 0)": {"ζ = 0": [0, 0, 0, 23, 45, 46, 56, 62, 67, 69, 71, 81, 96, 113, 118, 119, 123, 132, 136, 137, 151, 155, 179, 180, 183, 189, 198, 207, 224, 238, 263, 294, 304, 334, 345, 399, 665, 672, 676, 681, 856, 860, 862, 869, 1008, 1008, 1048, 1053, 1099, 1110, 1186, 1189, 1224, 1225, 1315, 1315, 1324, 1325, 1451, 1456, 1533, 1538, 3272, 3272, 3278, 3278], "ζ = 1/2*": [13, 23, 25, 39, 47, 56, 56, 60, 73, 75, 77, 79, 93, 102, 110, 116, 124, 133, 140, 145, 151, 164, 176, 176, 177, 182, 196, 207, 226, 238, 261, 294, 304, 335, 344, 397, 665, 673, 677, 680, 856, 860, 862, 868, 1007, 1007, 1049, 1053, 1100, 1108, 1187, 1188, 1224, 1225, 1315, 1316, 1323, 1326, 1452, 1455, 1533, 1537, 3272, 3272, 3278, 3278], "ζ = 1": [17, 29, 33, 49, 53, 53, 60, 64, 77, 80, 80, 82, 89, 92, 110, 116, 123, 135, 142, 150, 151, 166, 168, 170, 175, 182, 192, 201, 229, 242, 259, 295, 304, 334, 344, 396, 665, 674, 679, 679, 856, 860, 862, 868, 1006, 1007, 1048, 1054, 1103, 1105, 1187, 1188, 1223, 1225, 1315, 1316, 1323, 1327, 1452, 1455, 1533, 1536, 3272, 3272, 3278, 3278]}, "(0, 0, ζ)": {"ζ = 0": [0, 0, 0, 23, 45, 48, 56, 63, 67, 69, 71, 81, 96, 113, 118, 119, 123, 131, 137, 140, 153, 159, 179, 180, 185, 188, 198, 207, 224, 238, 263, 294, 304, 334, 345, 396, 666, 672, 676, 681, 856, 860, 863, 869, 1005, 1008, 1048, 1053, 1099, 1105, 1186, 1186, 1224, 1225, 1315, 1316, 1324, 1324, 1451, 1456, 1533, 1536, 3272, 3272, 3278, 3278], "ζ = 1/4*": [21, 26, 38, 42, 52, 53, 58, 58, 69, 74, 79, 84, 98, 102, 111, 121, 124, 128, 135, 143, 155, 167, 170, 171, 181, 184, 196, 208, 232, 246, 258, 281, 312, 339, 351, 390, 666, 670, 678, 681, 857, 861, 863, 867, 1005, 1006, 1050, 1054, 1099, 1103, 1184, 1185, 1226, 1226, 1316, 1316, 1324, 1324, 1453, 1456, 1533, 1535, 3273, 3273, 3277, 3277], "ζ = 1/2": [33, 33, 52, 52, 59, 59, 68, 68, 70, 70, 77, 77, 96, 96, 115, 115, 131, 132, 138, 138, 157, 157, 166, 166, 178, 179, 203, 203, 246, 246, 261, 261, 328, 328, 373, 373, 667, 667, 680, 680, 861, 861, 863, 863, 1004, 1004, 1053, 1053, 1100, 1100, 1183, 1183, 1228, 1228, 1317, 1317, 1323, 1323, 1455, 1455, 1533, 1533, 3274, 3274, 3276, 3276]}}, "density_of_states": {"bin_width_cm-1": 200, "percent_of_modes": [40, 14, 0, 6, 6, 12, 9, 6, 0, 0, 0, 0, 0, 0, 0, 0, 6]}, "mean_frequency_cm-1": 714, "mean_frequency_by_element_cm-1": {"Cu": 144, "C": 894, "N": 749, "H": 1661, "Br": 103}, "debye_temperature_of_the_mean_frequency_K": 1369, "widest_gap_cm-1": 1734, "branch_groups": [{"branches": 28, "range_cm-1": [0, 212], "kinetic_energy_percent": {"Br": 42, "Cu": 35, "N": 11, "C": 10}}, {"branches": 4, "range_cm-1": [224, 296], "kinetic_energy_percent": {"N": 51, "Cu": 37}}, {"branches": 4, "range_cm-1": [304, 399], "kinetic_energy_percent": {"N": 48, "C": 24, "Cu": 21}}, {"branches": 4, "range_cm-1": [664, 681], "kinetic_energy_percent": {"N": 58, "H": 21, "C": 21}}, {"branches": 4, "range_cm-1": [856, 869], "kinetic_energy_percent": {"H": 67, "C": 29}}, {"branches": 2, "range_cm-1": [1004, 1008], "kinetic_energy_percent": {"N": 57, "C": 32, "H": 10}}, {"branches": 2, "range_cm-1": [1048, 1054], "kinetic_energy_percent": {"N": 67, "C": 29}}, {"branches": 2, "range_cm-1": [1099, 1110], "kinetic_energy_percent": {"N": 65, "H": 24, "C": 11}}, {"branches": 2, "range_cm-1": [1182, 1189], "kinetic_energy_percent": {"N": 44, "H": 38, "C": 17}}, {"branches": 2, "range_cm-1": [1223, 1230], "kinetic_energy_percent": {"H": 71, "N": 25}}, {"branches": 4, "range_cm-1": [1315, 1327], "kinetic_energy_percent": {"N": 48, "C": 42}}, {"branches": 2, "range_cm-1": [1451, 1456], "kinetic_energy_percent": {"N": 44, "C": 42, "H": 13}}, {"branches": 2, "range_cm-1": [1532, 1538], "kinetic_energy_percent": {"C": 56, "N": 24, "H": 19}}, {"branches": 4, "range_cm-1": [3272, 3278], "kinetic_energy_percent": {"H": 91}}], "zero_point_energy_meV_per_atom": 132.7, "vibrational_free_energy_meV_per_atom": {"50 K": 132, "100 K": 129, "200 K": 115, "298 K": 96, "600 K": 8, "1000 K": -155}, "vibrational_entropy_J_per_K_mol_atoms": {"50 K": 3.8, "100 K": 8.9, "200 K": 16.4, "298 K": 21.8, "600 K": 33.6, "1000 K": 44.1}, "isochoric_heat_capacity_J_per_K_mol_atoms": {"50 K": 5.4, "100 K": 9.3, "200 K": 12.5, "298 K": 14.6, "600 K": 19.2, "1000 K": 21.8}, "isochoric_specific_heat_at_298_K_J_per_g_K": 0.453, "mean_on_site_force_constant_N_per_m": {"Cu": 117, "C": 875, "N": 650, "H": 236, "Br": 63}, "rms_displacement_along_one_axis_at_298_K_Å": null, "rms_displacement_along_one_axis_at_0_K_Å": null, "rms_displacement_by_axis_at_298_K_Å": null}, "ground_state": {"method": "r²SCAN", "program": "dft", "energy_above_hull_meV_per_atom": 151, "magnetic_order": "antiferromagnetic"}, "notes_on_the_results": {"notes": ["The optical frequencies at Γ are without the shift of the longitudinal modes, which takes none above the highest.", "The zone's boundary is listed only where a wave doubles the cell. The softest mode there has 53% of its kinetic energy on Br and 33% on Cu. Br moves furthest.", "A mode at Γ or on the zone's boundary is too soft, beside the calculation's noise, to be sure of its frequency or that it's real, so the displacements are unsettled and may be far off, and the sums at 50 to 200 K are less sure than the rest.", "The forces are those of its calculated antiferromagnetic order at 0 K.", "The remaining notes are on the crystal's structure and ground state.", "Without a U, the gap in r²SCAN of a compound with moments on an open d shell can be several times too narrow."]}, "run_times": {"this_property": ["r²SCAN single point, 313 runs (spin-polarised): from 64 s (44 atoms, 108 k-points) to 4.5 min (88 atoms, 54 k-points) on 16 vCPUs (AMD EPYC), summing to 11 h.", "PBEsol+U single point, 4 runs (44 atoms, spin-polarised): from 13 s (18 k-points) to 93 s (96 k-points) on 16 vCPUs (AMD EPYC), summing to 3.0 min.", "PBEsol+U search for the lowest filling of the orbitals (44 atoms, 4 k-points, spin-polarised, light settings): 33 s on 4 vCPUs (AMD EPYC).", "PBEsol+U relaxation (44 atoms, 32 k-points, spin-polarised, 12 steps): 67 s on 16 vCPUs (AMD EPYC).", "PBEsol+U single point with band energies, 2 runs (44 atoms, 80 k-points, spin-polarised): 55 s (bands at 29 k-points) and 1.8 min (bands at 145 k-points) on 16 vCPUs (AMD EPYC).", "PBEsol+U DFPT permittivity and Born charges with their ground state (44 atoms, 80 k-points, further k-points of its own for the field's response, spin-polarised): 18 min on 16 vCPUs (AMD EPYC).", "phonopy, phonon spectrum and thermal properties from given force constants (22 atoms): 10 s on 4 vCPUs (AMD EPYC).", "phonopy, phonon density of states from given force constants (22 atoms): 5 s on 4 vCPUs (AMD EPYC).", "phonopy, phonon dispersion from given force constants (22 atoms): 2 s on 4 vCPUs (AMD EPYC).", "Together these used 185 vCPU-hours."]}}